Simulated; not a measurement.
{"formula": "Fe5CuAl6", "space_group": "Cmmm", "property": "magnetocrystalline anisotropy and orbital moments", "method": {"name": "r²SCAN with spin–orbit coupling, in the projected form, by second variation, summed by tetrahedra", "program": "dft", "known_error": "On 20 ferromagnetic metals in our tests, given their measured structures and orders, it had the measured easy direction for 16 and the anisotropy constant within a factor of two for 10, but another order can reverse its sign. r²SCAN has no unique form for spins that can tilt. On 60 random magnets with small cells, in the DFT code but with smearing, older PAW data and coarser k-meshes, the spin–orbit part in its multicollinear form, which we trust less, differed from the projected form's by a median of 21%, and had the other sign for 6. In the projected form, second variation came within 10% of self-consistent runs for 56 of the 58 of those that had both."}, "notes": ["These values belong to the calculated collinear order, which may well not be the real one, and another order would have others.", "In the calculated order, spins are parallel out to 2.67 Å, and opposed in all of the Fe2–Fe3 pairs at 3.65 Å and in none of the Fe3–Fe3 pairs at 3.72 Å. An element's sites are numbered as they come in the structure. The real crystal's pattern can be another.", "Spin–orbit coupling is added to the collinear state by second variation. In r²SCAN the spin moments within atomic spheres are Fe1 2.48, Fe2 2.53, Fe3 −2.19, Cu 0.05 μB.", "The anisotropy field is 2K/M, the magnetic hardness is √(K/μ₀M²), and the bound on the energy product is for a coercivity as large as that field.", "The anisotropy is for 0 K, and includes the dipolar energy. We haven't tested the orbital moments against measurements.", "The remaining notes are on the crystal's structure and ground state.", "r²SCAN puts the magnetic metals Cr, Fe and Co too low in energy beside many of their compounds, so one that has been made can seem unstable, most of all where that element is among its competing phases.", "r²SCAN can give a metal moments that are too large, or that the real one lacks, and can choose the wrong order."], "caution": "The crystal's structure or ground state is in some doubt; see the notes after the results.", "values": {"anisotropy_constant_MJ_per_m3": 0.037, "anisotropy_energy_meV_per_magnetic_atom": 0.007, "easy_axis": "b", "hard_axis": "c", "direction_is_clear_of_the_k_point_error": true, "anisotropy_field_T": 0.4, "magnetic_hardness_parameter": 0.92, "bound_on_the_energy_product_kJ_per_m3": 11, "spin_magnetisation_T": 0.23, "orbital_moments_μB": {"spins along b": {"Fe1": 0.059, "Fe2": 0.061, "Fe3": 0.052, "Cu": 0.002}, "spins along a": {"Fe1": 0.06, "Fe2": 0.06, "Fe3": 0.057, "Cu": 0.002}}}, "structure": {"cell": {"a": 3.724, "b": 11.256, "c": 7.302}, "sites": [["Fe", "2a", 0, 0, 0], ["Fe", "4i", 0, 0.3331, 0], ["Fe", "4j", 0, 0.3349, 0.5], ["Cu", "2d", 0, 0, 0.5], ["Al", "4l", 0, 0.5, 0.2514], ["Al", "8n", 0, 0.1667, 0.2548]], "relaxed_in": "r²SCAN", "starting_structure": "a calculated one from the Alexandria database"}, "ground_state": {"method": "r²SCAN", "program": "dft", "energy_above_hull_meV_per_atom": 21, "magnetic_order": "ferrimagnetic"}, "notes_on_the_results": {"notes": ["The easiest direction is b. Spins along a cost 0.0070 meV per magnetic atom more, and along c, the hardest, 0.1390. The barrier between the first two is K = 0.037 MJ/m³, to within about 0.016 from the k-points and how they are summed.", "In meV per magnetic atom, the energy along a less that along b is made of +0.0061 from spin–orbit coupling in second variation with smearing, +0.0025 from removing the smearing and −0.0016 from the dipolar fields between the atoms (without a sample's shape). Half the change in each element's spin–orbit energy is Fe −0.0009, Cu +0.0067, Al +0.0002. That splits what two elements cause together equally between them, and would add up to the first part if second order were exact.", "Orbital moments are means over a site's atoms, projected on orthogonalised (Löwdin) atomic orbitals, in second variation, and positive where parallel to the atom's spin.", "The dipolar part is summed over the spin density of the run without spin–orbit coupling. It leaves out each atom's field on itself, taking an atom to be all the points that lie nearest to it.", "In its projected form, r²SCAN sees the spin density only along the direction that is being tested, so a tilt of the spins away from that direction has no exchange field.", "The finest k-mesh has 2,400 points. The directions' energies are summed on it by tetrahedra, which have no smearing but converge more slowly with the k-mesh. The density, the spin and orbital moments and the elements' shares have a Gaussian smearing of 0.1 eV. The PAW data and the cutoff, of 561 eV, are the defaults of the DFT code.", "The remaining notes are on the crystal's structure and ground state.", "The crystal's relaxation moved far from the starting structure."]}, "run_times": {"this_property": ["r²SCAN single point (12 atoms, 300 k-points, spin-polarised): 74 s on 4 vCPUs (Intel Xeon).", "NumPy and SciPy, dipolar sum over the spin density: 17 s on 4 vCPUs (Intel Xeon).", "r²SCAN single point with force-theorem magnetic anisotropy, continued from the converged state (12 atoms, 300 k-points, 2,400-point k-mesh for the non-self-consistent bands, spin-polarised): 15 min on 4 vCPUs (Intel Xeon).", "Together these used 67 vCPU-minutes."]}}